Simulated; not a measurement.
{"material": "amorphous B₅₀Y₂₉Mg₁₂Ti₉ oxide", "family": "silicate glasses and oxynitrides", "design": {"base": "B", "second": "Mg", "second_percent": 12, "third": "Ti", "third_percent": 9, "fourth": "Y", "fourth_percent": 29, "nitrogen": 0}, "nominal_atomic_percent": {"B": 20.12, "Mg": 4.83, "O": 59.76, "Ti": 3.62, "Y": 11.67}, "method": "One cell of this glass, which learned potentials quenched from the melt and DFT then relaxed. One cell's values scatter about the glass's. Springs kept the hot anions from pairing. So fast a quench leaves more disorder than a real glass has, and the composition may really crystallise or unmix. VASP then calculated the cells in r²SCAN+rVV10 at one k-point, without spin. A cell counts as relaxed if no force is over 0.15 eV/Å. A learned potential proposes how the ions follow a strain or a field, and directions in which it slides are pinned. That can leave one cell's modulus a fifth too high. The moduli are Voigt's averages, an upper bound. Neighbours are counted within 1.32 times the cation's usual distance to its three nearest anions, and their means are over the cations. The mean bond length averages each kind of bond's median. The formation energy is from the elements' crystals and molecules, whose runs had their own cutoff and k-meshes, with no correction. The electrons' responses are plain r²SCAN's. The spectrum is of independent electrons on a finer mesh, with the empty bands raised by HSE06's shift. Tauc's line is fitted where α is 30,000 to 100,000 per cm, and no gap is given where it ends well below the cells' lowest transitions. The index is at 633 nm, from ε∞ in a finite field, with that spectrum's dispersion.", "check_against_measurements": {"summary": "Against measurements on dense films and bulk glasses of oxides and oxynitrides, this method's mean error, and its root-mean-square error in a change, were: density 1% low and 5% (45 cases); Young's modulus 18% low and 21% (29 cases); index 1% high and 3% (34 cases); dielectric constant κ 3% low and 37% (76 cases); Tauc gap 13% low and 23% (31 cases, and 1 with no value). Over amorphous materials of all sorts, they were 1% high and 2% for 50 bond lengths, and 1% high and 13% for 53 coordination numbers. No formation energy or thermal conductivity was compared.", "properties": {"density": {"bar": "met", "least_change_taken_as_resolved": "12%"}, "Young's modulus": {"bar": "missed, with an error in a change of 21% (23% among films), against a bar of 11% and 64% for predicting no change", "least_change_taken_as_resolved": "26%"}, "refractive index": {"bar": "missed, with an error in a change of 4.1% among films, against a bar of 3.5% and 19% for predicting no change", "least_change_taken_as_resolved": "7%"}, "dielectric constant κ": {"bar": "missed, with an error in a change of 37% (45% among films), against a bar of 15% and 90% for predicting no change", "least_change_taken_as_resolved": "57%"}, "Tauc gap": {"bar": "missed, with an error in a change of 23%, against a bar of 9% and 39% for predicting no change", "least_change_taken_as_resolved": "26%"}, "mean bond length": {"bar": "missed, with an error in a change of 2.7% among films, against a bar of 2% and 22% for predicting no change", "least_change_taken_as_resolved": "4%"}, "mean coordination number": {"bar": "missed, with an error in a change of 13% (15% among films), against a bar of 10% and 69% for predicting no change", "least_change_taken_as_resolved": "17%"}}}, "atoms_in_the_cell": {"B": 21, "Mg": 5, "O": 61, "Ti": 4, "Y": 11}, "density_g_per_cm3": 3.402, "youngs_modulus_gpa": 77.628, "mean_coordination": 4.585, "mean_bond_length_angstrom": 1.92, "formation_energy_ev_per_atom": -3.077, "static_dielectric_constant": 9.778, "refractive_index": 1.767, "tauc_gap_ev": 4.231, "bulk_modulus_gpa": 69.179, "shear_modulus_gpa": 29.562, "electronic_dielectric_constant": 3.048, "hse06_gap_between_levels_at_gamma_ev": 4.295, "failures": [], "structure_from_the_learned_potential": {"cubic_cell_side_angstrom": 10.686, "positions_angstrom": {"B": [[1.351, 4.053, 8.714], [9.427, 6.081, 8.593], [9.82, 3.046, 3.248], [2.577, 4.011, 5.191], [2.546, 0.447, 1.121], [5.914, 9.539, 7.569], [3.566, 2.594, 6.971], [8.13, 8.144, 9.489], [5.36, 7.217, 4.228], [9.714, 8.631, 4.924], [10.024, 4.766, 1.6], [5.24, 1.331, 4.585], [5.924, 5.031, 3.924], [2.28, 9.075, 6.474], [10.16, 6.65, 6.39], [0.715, 8.084, 3.189], [6.284, 2.015, 0.751], [4.569, 5.769, 9.359], [7.279, 0.299, 2.322], [1.32, 9.695, 10.172], [8.443, 2.423, 9.138]], "Mg": [[5.785, 9.871, 10.561], [6.394, 7.942, 1.442], [1.641, 7.103, 8.468], [7.377, 2.421, 3.844], [3.119, 7.865, 0.209]], "O": [[9.935, 2.07, 2.339], [4.607, 8.671, 1.119], [0.261, 1.295, 6.188], [10.387, 6.696, 7.788], [4.05, 7.408, 4.467], [9.519, 1.772, 8.54], [7.075, 4.379, 3.707], [10.614, 9.085, 3.745], [2.092, 3.842, 3.907], [0.291, 6.784, 3.239], [10.121, 4.351, 2.98], [1.561, 1.328, 1.414], [8.682, 9.017, 8.653], [1.982, 8.329, 2.748], [5.756, 5.659, 8.724], [5.204, 9.89, 8.667], [2.563, 7.819, 6.876], [6.055, 5.98, 1.026], [7.099, 8.318, 10.322], [2.973, 5.225, 5.603], [0.365, 4.329, 0.831], [7.405, 2.833, 8.373], [8.539, 7.99, 4.438], [5.946, 1.213, 10.424], [6.083, 3.394, 0.732], [3.176, 3.45, 1.485], [3.746, 6.843, 9.079], [2.791, 6.043, 1.257], [4.313, 2.132, 3.904], [2.645, 2.857, 5.952], [1.472, 9.941, 7.207], [9.302, 2.755, 4.507], [1.409, 8.371, 9.893], [9.611, 5.551, 5.8], [1.779, 1.072, 4.074], [2.461, 10.124, 0.208], [1.626, 3.052, 9.643], [6.785, 10.525, 7.081], [4.097, 4.756, 10.198], [10.529, 7.803, 5.792], [7.982, 0.359, 3.516], [6.207, 1.927, 5.312], [0.337, 10.574, 9.876], [8.911, 5.443, 1.327], [8.568, 2.788, 10.449], [8.662, 6.791, 9.488], [5.23, 10.669, 4.365], [4.456, 3.363, 7.541], [3.635, 0.584, 1.935], [9.331, 9.876, 5.612], [6.842, 1.615, 1.976], [0.882, 3.89, 7.487], [6.961, 9.928, 1.623], [2.742, 9.731, 5.352], [3.5, 1.214, 7.191], [5.782, 8.417, 6.752], [6.051, 8.073, 3.464], [9.135, 4.782, 8.51], [5.999, 6.112, 4.861], [4.76, 4.938, 3.212], [1.609, 5.309, 9.262]], "Ti": [[2.2, 4.574, 0.287], [4.887, 4.685, 1.283], [2.813, 2.187, 2.908], [2.027, 0.788, 5.967]], "Y": [[8.782, 5.995, 3.745], [3.931, 9.378, 3.142], [7.095, 9.595, 5.093], [5.662, 1.493, 8.109], [9.714, 3.359, 6.781], [10.239, 0.581, 4.074], [10.667, 1.993, 0.03], [4.462, 6.629, 6.859], [10.029, 10.358, 7.769], [2.476, 6.078, 3.493], [7.474, 4.859, 10.123]]}}, "structure_relaxed_by_dft": {"cubic_cell_side_angstrom": 10.677, "positions_angstrom": {"B": [[1.38, 4.044, 8.689], [9.446, 6.064, 8.58], [9.822, 3.059, 3.238], [2.566, 4.006, 5.188], [2.577, 0.46, 1.101], [5.887, 9.509, 7.559], [3.559, 2.597, 6.99], [8.119, 8.132, 9.476], [5.361, 7.175, 4.228], [9.723, 8.641, 4.938], [10.005, 4.78, 1.577], [5.24, 1.335, 4.568], [5.899, 5.001, 3.925], [2.296, 9.068, 6.468], [10.18, 6.656, 6.383], [0.712, 8.101, 3.199], [6.3, 1.967, 0.735], [4.564, 5.815, 9.386], [7.26, 0.27, 2.334], [1.316, 9.699, 10.155], [8.419, 2.432, 9.134]], "Mg": [[5.751, 9.818, 10.555], [6.386, 7.889, 1.436], [1.658, 7.11, 8.464], [7.379, 2.412, 3.835], [3.068, 7.875, 0.223]], "O": [[9.943, 2.071, 2.336], [4.59, 8.608, 1.128], [0.273, 1.311, 6.182], [10.412, 6.686, 7.784], [4.049, 7.4, 4.446], [9.491, 1.787, 8.511], [7.053, 4.358, 3.67], [10.596, 9.105, 3.752], [2.069, 3.843, 3.903], [0.284, 6.798, 3.254], [10.106, 4.368, 2.96], [1.596, 1.355, 1.396], [8.685, 9.02, 8.655], [1.98, 8.355, 2.764], [5.746, 5.681, 8.739], [5.178, 9.856, 8.661], [2.576, 7.81, 6.865], [6.062, 5.926, 1.041], [7.087, 8.29, 10.314], [2.955, 5.226, 5.605], [0.333, 4.316, 0.791], [7.358, 2.845, 8.396], [8.551, 7.978, 4.468], [5.972, 1.151, 10.403], [6.088, 3.343, 0.676], [3.186, 3.497, 1.497], [3.731, 6.874, 9.086], [2.598, 6.107, 1.231], [4.311, 2.13, 3.879], [2.684, 2.841, 5.925], [1.483, 9.938, 7.201], [9.291, 2.769, 4.499], [1.377, 8.374, 9.88], [9.614, 5.568, 5.786], [1.778, 1.077, 4.063], [2.474, 10.121, 0.189], [1.633, 3.044, 9.621], [6.759, 10.508, 7.073], [4.088, 4.82, 10.253], [10.552, 7.822, 5.804], [7.983, 0.349, 3.519], [6.194, 1.948, 5.305], [0.335, 10.59, 9.873], [8.895, 5.473, 1.313], [8.568, 2.795, 10.447], [8.645, 6.774, 9.446], [5.244, 10.659, 4.351], [4.424, 3.369, 7.594], [3.663, 0.589, 1.922], [9.323, 9.882, 5.632], [6.833, 1.592, 1.975], [0.923, 3.883, 7.452], [6.914, 9.883, 1.653], [2.761, 9.741, 5.349], [3.491, 1.209, 7.207], [5.766, 8.388, 6.733], [6.095, 7.994, 3.46], [9.171, 4.757, 8.51], [5.974, 6.06, 4.892], [4.735, 4.946, 3.201], [1.632, 5.306, 9.232]], "Ti": [[2.179, 4.616, 0.289], [4.921, 4.596, 1.294], [2.797, 2.196, 2.906], [2.043, 0.789, 5.968]], "Y": [[8.75, 6.003, 3.735], [3.948, 9.368, 3.128], [7.096, 9.574, 5.099], [5.647, 1.475, 8.123], [9.74, 3.362, 6.755], [10.229, 0.597, 4.087], [10.666, 2.005, 0.029], [4.456, 6.596, 6.855], [10.032, 10.368, 7.772], [2.459, 6.082, 3.486], [7.47, 4.859, 10.11]]}}, "run_times": ["melt and quench on the learned potential PET-MAD-S 1.6 (with VASP's single points, to correct its pressure), 6 runs (99 to 102 atoms): 5,230 to 7,485 s each on 4 vCPUs (AMD EPYC).", "r²SCAN+rVV10 relaxation in VASP, 6 runs (99 to 102 atoms): 316 to 1,251 s each on 16 vCPUs (AMD EPYC).", "r²SCAN response to a field in VASP, 4 runs (99 to 102 atoms): 980 to 2,741 s each on 16 vCPUs (AMD EPYC).", "r²SCAN+rVV10 force constants in VASP, 4 runs (99 to 102 atoms): 330 to 739 s each on 16 vCPUs (AMD EPYC, Intel Xeon).", "r²SCAN+rVV10 elastic constants in VASP, 6 runs (99 to 102 atoms): 673 to 1,253 s each on 16 vCPUs (AMD EPYC).", "HSE06 levels in VASP, 4 runs (99 to 102 atoms): 224 to 325 s each on 16 vCPUs (AMD EPYC).", "r²SCAN optical spectrum in VASP, 4 runs (99 to 102 atoms): 298 to 660 s each on 16 vCPUs (AMD EPYC, Intel Xeon)."]}